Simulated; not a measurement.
{"formula": "LaNpO2Te", "space_group": "Cmcm", "property": "relaxed structure and formation energy", "method": {"name": "r²SCAN", "program": "dft", "known_error": "On compounds of Pa to Cm in our tests, with or without rVV10, it missed over 50 measured formation enthalpies by 0.07 to 0.08 eV per atom and 147 volumes by 2.2% on average."}, "notes": ["A learned potential took the relaxation's first steps, and DFT finished it. No distortion of lower symmetry was looked for, except any that an order of spins or orbitals brings, so the crystal may be unstable against one.", "The values with spin–orbit coupling rest on a further run, with no atom moved and the spins started along c. All the others leave it out. With Pa to Cm we haven't tested the coupling's effect on the formation energy against measurement, and it can differ much between functionals and between programs.", "The hull is built from a list of measured and predicted phases of these elements, in the same method. Most of those were relaxed by a learned potential and then loosely by DFT, which in a few left the potential's cell as it was.", "In our tests the cohesive energies of Th to Cm missed by up to 1 eV per atom.", "Our list of phases has no other structure of this formula, so none was compared.", "A partly filled 5f shell has several states in r²SCAN, and a calculation can end in one that is up to 0.1 eV per atom above the lowest, with another gap and another ranking of the magnetic orders.", "The moments on neptunium are the spins alone, without the orbital moment, which opposes the spin and is usually as large or larger. The real moments on neptunium, and their order, may be quite different, or they may vanish.", "Neptunium has no stable isotope, so this crystal is radioactive.", "With spin–orbit coupling a gap in r²SCAN is usually too narrow, so it needn't be nearer the real one than the gap without.", "r²SCAN can choose the wrong magnetic order, or give one to a crystal that really has none."], "structure": {"cell": {"a": 5.755, "b": 13.033, "c": 5.755}, "sites": [["La", "4c", 0, 0.0957, 0.25], ["Np", "4c", 0, 0.41, 0.25], ["O", "8e", 0.2556, 0, 0], ["Te", "4c", 0, 0.753, 0.25]], "relaxed_in": "r²SCAN", "before_relaxation": {"source": "a calculated one from the Alexandria database", "space_group": "Cmcm", "cell": {"a": 5.748, "b": 12.922, "c": 5.715}, "sites": [["La", "4c", 0, 0.0998, 0.25], ["Np", "4c", 0, 0.4137, 0.25], ["O", "8e", 0.2575, 0, 0], ["Te", "4c", 0, 0.7527, 0.25]]}}, "values": {"formation_energy_eV_per_atom": -3.124, "energy_above_hull_meV_per_atom": 0, "cohesive_energy_eV_per_atom": 6.37, "band_gap_eV": 1.12, "gap_is_direct": false, "least_direct_gap_eV": 1.15, "density_g_per_cm3": 8.24, "volume_Å3_per_atom": 21.58, "magnetic_order": "ferromagnetic", "kind_of_order_is_decided_in_this_method": true, "net_moment_μB_per_formula_unit": 4.0, "formation_energy_with_spin_orbit_eV_per_atom": -3.084, "band_gap_with_spin_orbit_eV": 0.89, "dimensions_of_bonding": 3, "is_polar": false, "nearest_neighbours_Å": {"Np–O": 2.33, "La–O": 2.41, "La–Te": 3.49}, "neighbours": {"La": "4 O at 2.41 Å and 4 Te (2 at 3.49 and 2 at 3.53 Å) [LaO₄Te₄ square antiprism]", "Np": "4 O at 2.33 Å and 4 Te (2 at 3.53 and 2 at 3.58 Å) [NpO₄Te₄ square antiprism]", "O": "2 Np at 2.33 Å and 2 La at 2.41 Å", "Te": "4 La (2 at 3.49 and 2 at 3.53 Å) and 4 Np (2 at 3.53 and 2 at 3.58 Å)"}, "shortest_distances_of_other_pairs_Å": {"Np–Np": 3.71, "La–Np": 3.76, "La–La": 3.81}, "lowest_mixture_of_other_formulas": [{"formula": "La2O2Te", "space_group": "I4/mmm", "share_of_atoms": 0.5, "formation_energy_eV_per_atom": -3.302, "structure_is_from": "the Materials Project"}, {"formula": "Np2O2Te", "space_group": "I4/mmm", "share_of_atoms": 0.5, "formation_energy_eV_per_atom": -2.935, "structure_is_by_analogy": true}], "energy_above_that_mixture_meV_per_atom": -5}, "notes_on_the_results": {"notes": ["Through its 4 O and 4 Te, La shares faces with 5 Np, edges with 6 La and 2 Np, and corners with 4 La and 4 Np. Through its 4 O and 4 Te, Np shares faces with 5 La, edges with 2 La and 6 Np, and corners with 4 La and 4 Np.", "The formation energy is relative to double hcp La, α-Np, O₂ molecules and trigonal Te.", "The band gap is indirect, from a point near k = (0.59, 0, 0) to a point near k = (0, 1, 0.25). Both edges of the gap belong to the majority spin. The least direct gap within one spin lies at a point near k = (0.27, 1, 0). r²SCAN puts the filled 5f levels of neptunium too high and the empty ones too low, so the real gap may be much wider than r²SCAN's, as it was by 1.5 to 2 eV in our tests of three dioxides. Here k is in the reciprocal axes of the conventional cell."]}, "run_times": {"relaxation_and_ground_state": ["The learned potential PET-OMat, first guess at the structure, which DFT may not use (10 atoms): 8 s on 4 vCPUs (AMD EPYC).", "r²SCAN single point, 11 runs (spin-polarised): from 16 s (10 atoms, 48 k-points) to 47 s (10 atoms, 200 k-points) on 4 vCPUs (AMD EPYC), summing to 5.4 min.", "r²SCAN single point, 5 runs (spin-polarised): from 28 s (10 atoms, 384 k-points) to 6.6 min (40 atoms, 96 k-points) on 16 vCPUs, summing to 10 min.", "r²SCAN relaxation (10 atoms, 96 k-points, spin-polarised, 8 steps): 92 s on 16 vCPUs (Intel Xeon).", "r²SCAN single point with band energies, 2 runs (10 atoms, 384 k-points, spin-polarised): 33 s (bands at 78 k-points) and 54 s (bands at 22 k-points) on 16 vCPUs.", "r²SCAN single point with band energies (10 atoms, 36 k-points, bands at 16 k-points, spin-polarised): 20 s on 4 vCPUs (AMD EPYC).", "r²SCAN+SOC single point with band energies, 2 runs (10 atoms, 36 k-points): 36 s (bands at 16 k-points) and 3.4 min (with a search for the band edges over many further k-points) on 16 vCPUs.", "Together these used 5.0 vCPU-hours."]}}